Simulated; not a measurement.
{"formula": "HgZnS2", "space_group": "Cm", "property": "point defect", "of": {"defect": "Zn on Hg's site", "site": ["Hg", "2a", 0, 0, 0]}, "method": {"name": "DD-RSH-CAM supercell at one k-point, with the atoms held where r²SCAN left them after a search in PBEsol, and corrected for its size", "program": "VASP 6.6.1, with our DFT code for the band gap and the permittivities, and pydefect 0.10.1 for the correction"}, "notes": ["An electron that might trap itself beside it wasn't sought. This Zn has no valence electron left to give once the defect's charge is 0, so at +2 the further holes are on the host's atoms. Only the nearest neighbours are listed, so longer bonds may be left out."], "caution": "Some of these results are doubtful; see the notes after them.", "structure": {"cell": {"a": 13.21, "b": 3.96, "c": 6.98, "beta": 99.4}, "sites": [["Hg", "2a", 0, 0, 0], ["Hg", "2a", 0.2428, 0, 0.7271], ["Zn", "2a", 0.4916, 0, 0.4785], ["Zn", "2a", 0.7483, 0, 0.2392], ["S", "2a", 0.1968, 0, 0.0686], ["S", "2a", 0.4386, 0, 0.7799], ["S", "2a", 0.6703, 0, 0.5165], ["S", "2a", 0.9279, 0, 0.317]], "relaxed_in": "r²SCAN", "starting_structure": "a calculated one from the Alexandria database"}, "values": {"host_band_gap_eV": 1.91, "stable_charges": [2, 0], "further_charges_may_be_stable": true, "transition_levels": [{"charges": "+2/0", "above_valence_band_eV": 0.05, "below_conduction_band_eV": 1.86}]}, "ground_state": {"method": "r²SCAN", "program": "our DFT code", "energy_above_hull_meV_per_atom": 29, "magnetic_order": "none"}, "notes_on_the_results": {"notes": ["Charges from +2 to −2 were calculated, in a supercell of 48 atoms whose images lie 10.6 Å apart. There, at one mean-value k-point, away from Γ, VASP relaxed 18 defect structures with PBEsol, and then, with r²SCAN, the best at each charge that the defect held. A relaxation stops, often at its first step in the second functional, once it is predicted to gain under 4 meV more in the first or 8 meV in the second, and that gain is counted. One that runs out of steps may have up to 50 meV left. The size correction (after Kumagai and Oba) uses a static permittivity of 12.5 to 16.0 by axis. Of two sites it is on the one that is lowest at a charge of 0, by 0.00 eV in PBEsol. Its other charges were started only there, and on another site its levels may differ.", "VASP then ran DD-RSH-CAM on two of the defect's structures and on the perfect cell, with the atoms held. Those are the states that were stable in r²SCAN or might become so, and the hybrid hasn't tested any other charge. The valence-band top is the perfect cell's highest level, moved by r²SCAN's step from its k-point to the true top, and the gap of 1.9 eV is DD-RSH-CAM's by our DFT code. These values leave out spin–orbit coupling, which hardly changes the ground state's gap. DD-RSH-CAM's share of exact exchange falls from 100% at short range to 14% at long range, which is the inverse of the crystal's electronic permittivity, and is half way between at 0.4 Å.", "As the Fermi level rises through the gap, the defect's charge goes from +2 to 0. (+2/0) lies 0.05 eV above the valence-band top and 1.86 eV below the conduction-band bottom. It takes more than one electron at once, and there the charge +1 lies at most 0.05 eV higher (which is what a free hole adds to the charge of 0), so the size of any negative U isn't known. No negative state was found to be stable in the gap.", "Counting from the valence-band top, the study from r²SCAN's energies, in HSE06's gap of 1.5 eV, has no level in the gap.", "At a charge of 0, it has 4 S at 2.35 to 2.40 Å, where Hg had 4 S at 2.56 Å. At a charge of +2, it has 4 S at 2.26 to 2.44 Å, where Hg had 4 S at 2.56 Å, and lies 0.4 Å off the site, and 2 S atoms have moved 0.9 to 1.0 Å off their sites, and two S have formed a bond of 2.12 Å.", "That near the valence-band top, and at so high a charge, (+2/0) may not lie in the gap at all, given the error of the correction for the cell's size.", "The remaining notes are on the crystal's structure and ground state.", "Without spin–orbit coupling, a narrow gap in r²SCAN of a compound of Sb, Te, Hg or Tl can be too wide as well as too narrow."], "on_the_method": {"known_error": "This sort of defect wasn't checked systematically, but donors' levels deeper than 0.1 eV were 0.4 eV from measured ones on average, and anion vacancies' 0.2 eV."}}, "run_times": {"this_property": ["Our DFT code, r²SCAN DFPT permittivity and Born charges with their ground state (8 atoms, 128 k-points, further k-points of its own for the field's response): 41 s on 16 vCPUs (AMD EPYC).", "Our DFT code, RPA@r²SCAN dielectric matrix at one q-point with its ground state (8 atoms, 4 k-points, 751 empty bands, 150 eV screening cutoff): 14 s on 16 vCPUs (Intel Xeon).", "Our DFT code, DD-RSH-CAM single point (8 atoms, 80 k-points): 67 s on 16 vCPUs (Intel Xeon).", "Our DFT code, r²SCAN single point (8 atoms, 60 k-points): 12 s on 4 vCPUs (Intel Xeon).", "Our DFT code, HSE06 single point (8 atoms, 80 k-points): 56 s on 16 vCPUs (Intel Xeon).", "Our DFT code, r²SCAN single point with band energies (8 atoms, 135 k-points, bands at 4 k-points): 21 s on 4 vCPUs (Intel Xeon).", "Our DFT code, r²SCAN DFPT Γ-point phonons, permittivity and Born charges with their ground state (8 atoms, 128 k-points, further k-points of its own for the field's response): 67 s on 16 vCPUs (AMD EPYC).", "pydefect, finite-size charge corrections, 15 runs: 2 to 3 s each on 4 vCPUs, summing to 32 s.", "Its runs, timed or not, include those on the perfect crystal, and the semilocal search for the defect's structures."]}}